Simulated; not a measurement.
{"formula": "Ag3ReBr2Cl6", "space_group": "C2/m", "property": "orbital make-up of the electronic states", "method": {"name": "r²SCAN+rVV10, with Löwdin's projections of the states", "program": "our DFT code", "known_error": "In our tests on 61 crystals, our DFT code and VASP agreed within 0.05 eV on a centre and 1 point on a share nine times in ten, but another choice of orbitals often changes a share by 10 to 60% of itself, and typically moves a centre by 0.1 eV, or by 0.3 for an early metal's d and 0.7 for a metal's p."}, "notes": ["Our DFT code projects the states on free atoms' orbitals, made orthogonal by Löwdin's method, and our own script averages over energy, so counts and shares are approximate.", "A shell's centre is the mean energy of the middle 80% of its filled states, over all its element's atoms, and its marks are the means around their 10% and 90% points. Its count includes its share of the bonds, so a formally empty shell has one too.", "Energies are from the Fermi level, and states are counted down to −12 eV, or −17 for Br 4p and Cl 3p. A shell may have gaps between its marks, so its centre is a mean and needn't be a level. Weight in a distant band can pull a mark far out, and the centre too.", "Densities of states are of both spins, and are converged to about 5%, except beside narrow peaks and in dips. Those at the Fermi level are averaged over about 0.1 eV, so beside a steep edge they take in its tail.", "The rest of the states lies in shells that aren't named, such as most elements' outer s, or in no orbital, as between the atoms. Most metals' empty p shells aren't projected on, so their neighbours' counts and shares take in part of that weight.", "These states are calculated without spin–orbit coupling, which would split Br 4p and Re 5d.", "The remaining notes are on the crystal's structure and ground state.", "Without a U, r²SCAN+rVV10 can turn an insulating oxide or halide with moments into a metal.", "The magnetic orders were compared without spin–orbit coupling, which is strong on Re, and can change which is lowest.", "r²SCAN+rVV10 can give a metal moments that are too large, or that the real one lacks, and can choose the wrong order."], "structure": {"cell": {"a": 14.086, "b": 7.224, "c": 5.703, "beta": 93.25}, "sites": [["Ag", "2a", 0, 0, 0], ["Ag", "4f", 0.25, 0.25, 0.5], ["Re", "2d", 0, 0.5, 0.5], ["Br", "4i", 0.1813, 0, 0.2073], ["Cl", "4i", 0.3734, 0, 0.7447], ["Cl", "8j", 0.0775, 0.2687, 0.7275]], "relaxed_in": "r²SCAN+rVV10", "starting_structure": "a calculated one from the Alexandria database"}, "values": {"filled_shells": {"Ag 4d": {"electrons_per_atom": 9.8, "centre_eV": -2.73, "lower_mark_eV": -4.2, "upper_mark_eV": -1.2}, "Re 5d": {"electrons_per_atom": 5.0, "centre_eV": -3.65, "lower_mark_eV": -5.7, "upper_mark_eV": -0.5}, "Br 4p": {"electrons_per_atom": 5.5, "centre_eV": -2.5, "lower_mark_eV": -4.6, "upper_mark_eV": -0.7}, "Cl 3p": {"electrons_per_atom": 5.4, "centre_eV": -3.55, "lower_mark_eV": -5.6, "upper_mark_eV": -1.3}}, "states_at_the_fermi_level_per_eV_per_atom": 0.32, "mean_states_per_eV_per_atom_in_ranges_from_the_fermi_level": {"−1.5 to 0 eV": 0.69, "−0.3 to 0 eV": 0.28, "0 to 0.3 eV": 0.24, "0 to 1.5 eV": 0.2}, "shares_at_the_fermi_level_percent": {"Cl 3p": 29, "Ag 4d": 24, "Br 4p": 24, "Re 5d": 20, "the rest": 2}, "states_at_the_fermi_level_per_eV_per_atom_of_its_element": {"Ag 4d": 0.31, "Re 5d": 0.78, "Br 4p": 0.46, "Cl 3p": 0.19}}, "ground_state": {"method": "r²SCAN+rVV10", "program": "our DFT code", "energy_above_hull_meV_per_atom": 0, "magnetic_order": "ferromagnetic"}, "notes_on_the_results": {"notes": ["Within 1.5 eV of the Fermi level the density of states, per eV and atom and averaged over about 0.1 eV, is highest (1.35) at the lower end of that range. Unaveraged, it is under 0.002, as in a gap or a very light band, from about +0.47 to +0.97 eV.", "The remaining notes are on the crystal's structure and ground state.", "The ground state's Fermi level lies about 0.5 eV below a gap of about 0.5 eV, with 1 hole between them for every 12 atoms."]}, "run_times": {"this_property": ["Our DFT code, r²SCAN+rVV10 single point with density of states (12 atoms, 6×6×6 k-mesh, 1,200-point k-mesh for the density of states, spin-polarised): 2.5 min on 16 vCPUs (Intel Xeon)."]}}